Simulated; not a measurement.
{"formula": "La5Ag2Al", "space_group": "I4/mcm", "property": "electric field gradients and quadrupole couplings", "method": {"name": "r²SCAN", "program": "dft", "known_error": "In our tests on 74 crystals, none a known magnet or with a U, 83 quadrupole couplings lay typically 10% from the measured ones, but small ones can be far off, and in four salts with nearly degenerate d orbitals Fe's Mössbauer splittings were mostly 1.6 to 3 times too large."}, "notes": ["The gradients are for atoms at rest. Vzz is the tensor's principal value of largest size. A coupling is the size of eQVzz/h, for the isotope's tabulated quadrupole moment Q (Stone, IAEA, INDC(NDS)-0833, 2021). A site's number counts its element's sites in the structure's order.", "The gradients are those of the magnetic state, whose order, uneven filling of the orbitals or slight distortion can give a site a gradient or an asymmetry that the structure's symmetry forbids. Where it makes a site's atoms differ, the largest is given. An NQR line leaves out the hyperfine field of that order, which would split it."], "caution": "Some of these results are doubtful; see the notes after them.", "values": {"sites": {"La1": {"Vzz_1e21_V_per_m2": -4.87, "asymmetry": 0.0, "isotope": "139La", "quadrupole_coupling_size_MHz": 24.3, "highest_NQR_line_MHz": 5.2}, "La2": {"Vzz_1e21_V_per_m2": 9.96, "asymmetry": 0.73, "isotope": "139La", "quadrupole_coupling_size_MHz": 49.6, "highest_NQR_line_MHz": 10.0}, "Ag": {"Vzz_1e21_V_per_m2": -6.27, "asymmetry": 0.23}, "Al": {"Vzz_1e21_V_per_m2": 0.02}}}, "structure": {"cell": {"a": 8.503, "c": 13.442}, "sites": [["La", "4c", 0, 0, 0], ["La", "16l", 0.1619, 0.6619, 0.1532], ["Ag", "8h", 0.3734, 0.8734, 0], ["Al", "4a", 0, 0, 0.25]], "relaxed_in": "r²SCAN", "starting_structure": "a calculated one from the Alexandria database"}, "ground_state": {"method": "r²SCAN", "program": "dft", "energy_above_hull_meV_per_atom": 36, "magnetic_order": "ferromagnetic"}, "notes_on_the_results": {"notes": ["At Al, a coarser mesh of k-points changes the gradient by 50%.", "By Löwdin's projections, Al's p orbital along the axis of Vzz holds 0.79 electrons, and the two across it 0.80 each on average. These counts move charge from anions to cations, so they compare only between sites with like neighbours, and to about 0.03 electron. So small an imbalance says little about the gradient.", "At La1, La2 and Ag, a coarser mesh of k-points may change the gradient by up to a quarter, or by 0.04 × 10²¹ V/m² where it is small.", "At Al the asymmetry comes out as 0.00, with Vzz along c (towards a neighbouring La), and 27Al's coupling and highest NQR line as 0.077 and 0.023 MHz. Only Vzz is given as a value, and it shows only that the gradient is near zero, since in a metal so small a one may be mostly the k-mesh's noise.", "The remaining notes are on the crystal's structure and ground state.", "DFT often gives a metal weak moments that the real one lacks, so this one's may not be real."]}, "run_times": {"this_property": ["r²SCAN single point with electric field gradients, 2 runs (16 atoms, spin-polarised): 52 s (200 k-points) and 59 s (432 k-points) on 16 vCPUs.", "r²SCAN single point (16 atoms, 200 k-points, spin-polarised): 75 s on 16 vCPUs (Intel Xeon).", "Together these used 50 vCPU-minutes."]}}